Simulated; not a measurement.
{"formula": "Mg2Zn", "space_group": "P-62m", "property": "orbital make-up of the electronic states", "method": {"name": "r²SCAN, with Löwdin's projections of the states", "program": "our DFT code", "known_error": "In our tests on 61 crystals, our DFT code and VASP agreed within 0.05 eV on a centre and 1 point on a share nine times in ten, but another choice of orbitals often changes a share by 10 to 60% of itself, and typically moves a centre by 0.1 eV, or by 0.3 for an early metal's d and 0.7 for a metal's p."}, "notes": ["Our DFT code projects the states on free atoms' orbitals, made orthogonal by Löwdin's method, and our own script averages over energy, so counts and shares are approximate.", "A shell's centre is the mean energy of the middle 80% of its filled states, over all its element's atoms, and its marks are the means around their 10% and 90% points. Its count includes its share of the bonds, so a formally empty shell has one too.", "In our tests against measurement (in arXiv:1505.05245 and arXiv:2007.11150), r²SCAN put the d states of Zn and Cd 1.6 to 3.2 eV too high.", "Energies are from the Fermi level, and states are counted down to −17 eV. A shell may have gaps between its marks, so its centre is a mean and needn't be a level. Weight in a distant band can pull a mark far out, and the centre too.", "Densities of states are of both spins, and are converged to about 5%, except beside narrow peaks and in dips. Those at the Fermi level are averaged over about 0.1 eV, so beside a steep edge they take in its tail."], "caution": "Some of these results are doubtful; see the notes after them.", "values": {"filled_shells": {"Zn 3d": {"electrons_per_atom": 10.0, "centre_eV": -7.6, "lower_mark_eV": -7.8, "upper_mark_eV": -7.5}}, "states_at_the_fermi_level_per_eV_per_atom": 0.28, "mean_states_per_eV_per_atom_in_ranges_from_the_fermi_level": {"−1.5 to 0 eV": 0.33, "−0.3 to 0 eV": 0.25, "0 to 0.3 eV": 0.29, "0 to 1.5 eV": 0.35}, "shares_at_the_fermi_level_percent": {"the rest": 100}, "states_at_the_fermi_level_per_eV_per_atom_of_its_element": {"Zn 3d": 0.003}}, "structure": {"cell": {"a": 7.837, "c": 3.225}, "sites": [["Mg", "3f", 0.3793, 0, 0], ["Mg", "3g", 0.7173, 0, 0.5], ["Zn", "1a", 0, 0, 0], ["Zn", "2d", "1/3", "2/3", 0.5]], "relaxed_in": "r²SCAN", "starting_structure": "a calculated one from the Alexandria database"}, "ground_state": {"method": "r²SCAN", "program": "our DFT code", "energy_above_hull_meV_per_atom": 12, "magnetic_order": "none"}, "notes_on_the_results": {"notes": ["Within 1.5 eV of the Fermi level the density of states, per eV and atom and averaged over about 0.1 eV, is highest (0.41) at +0.65 eV. Within 1.5 eV of the Fermi level it is lowest (0.23) at −0.20 eV.", "The rest of the states lies in shells that aren't named, such as most elements' outer s, or in no orbital, as between the atoms. At the Fermi level it is so large that the named shells are a poor description. Most metals' empty p shells aren't projected on, so their neighbours' counts and shares take in part of that weight.", "The remaining notes are on the crystal's structure and ground state.", "Another structure of this formula, one from Alexandria in space group Ibam, lies 7 meV per atom below the crystal."]}, "run_times": {"this_property": ["Our DFT code, r²SCAN single point with density of states (9 atoms, 396 k-points, 2,000-point k-mesh for the density of states): 19 s on 16 vCPUs (AMD EPYC)."]}}